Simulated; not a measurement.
{"material": "amorphous Cu₇₅La₂₅", "nominal_atomic_percent": {"Cu": 75.0, "La": 25.0}, "how_its_cells_were_made": "The learned potential PET-MAD-S 1.6 cooled 6 melts of about 100 atoms (starting temperature 1500 to 1600 K) at 12 to 13 K/ps, with its pressure corrected to DFT's, to 45% of their starting temperature, and then to 300 K in a few ps. VASP, in r²SCAN at one k-point, without spin, then relaxed each glass's atoms and volume at 0 K. So fast a quench leaves more disorder than a real glass has, and the composition may really crystallise or unmix.", "cell": "Number 5 of 6. One cell's values scatter about the glass's.", "atoms_in_the_cell": {"Cu": 75, "La": 25}, "structure": {"method": "A learned potential's quench, relaxed in r²SCAN by VASP.", "cubic_cell_side_angstrom": 12.17, "positions_angstrom": {"Cu": [[8.43, 9.98, 0.87], [8.46, 7.44, 1.22], [10.22, 10.88, 4.83], [5.06, 8.05, 3.83], [4.37, 3.28, 0.86], [3.78, 6.77, 6.86], [3.71, 5.22, 11.27], [8.46, 10.79, 8.61], [10.38, 11.79, 1.1], [6.5, 6.41, 2.81], [7.89, 8.48, 7.72], [11.83, 6.62, 5.24], [1.22, 9.17, 1.95], [3.39, 11.97, 7.44], [2.37, 9.69, 7.55], [2.85, 11.16, 1.03], [10.29, 9.83, 2.49], [10.2, 3.24, 8.23], [6.59, 4.52, 6.88], [6.49, 8.82, 1.82], [9.61, 8.92, 9.66], [4.4, 1.26, 9.24], [7.34, 4.85, 4.57], [2.1, 1.61, 1.0], [9.79, 5.51, 4.71], [2.48, 3.53, 5.98], [1.07, 7.08, 11.42], [6.94, 2.36, 4.48], [4.24, 0.81, 12.14], [0.58, 11.89, 0.54], [4.29, 10.3, 11.41], [5.82, 10.38, 3.7], [9.31, 1.2, 9.59], [10.87, 11.21, 9.22], [10.45, 3.12, 10.73], [5.46, 10.99, 1.26], [6.38, 12.01, 7.84], [7.03, 2.57, 8.78], [9.59, 6.99, 11.3], [9.37, 4.77, 0.18], [4.62, 10.79, 9.12], [11.79, 1.6, 8.96], [9.0, 1.23, 0.02], [8.87, 3.96, 6.34], [6.06, 6.84, 8.08], [9.19, 3.16, 3.91], [8.28, 6.42, 6.47], [6.26, 3.71, 2.59], [8.07, 10.5, 6.17], [3.29, 11.19, 5.18], [1.64, 5.68, 6.37], [10.52, 1.06, 4.13], [11.42, 7.12, 9.58], [2.1, 1.99, 7.99], [3.57, 10.03, 3.06], [11.46, 5.33, 11.46], [3.03, 2.72, 10.92], [0.51, 9.34, 9.28], [5.46, 2.81, 10.84], [1.08, 7.49, 7.77], [1.88, 9.44, 11.7], [1.79, 2.67, 3.48], [0.63, 2.44, 11.21], [5.97, 6.64, 5.65], [2.28, 1.23, 5.48], [7.95, 3.02, 11.04], [10.71, 5.6, 7.2], [11.15, 0.61, 11.15], [6.37, 12.1, 5.27], [8.36, 3.0, 1.52], [11.62, 8.92, 4.19], [9.24, 11.15, 11.02], [8.66, 5.2, 2.51], [6.39, 1.88, 0.84], [1.19, 5.07, 3.92]], "La": [[8.01, 0.06, 2.82], [1.96, 12.04, 10.21], [6.88, 8.72, 10.64], [0.8, 4.55, 9.14], [8.9, 1.05, 6.63], [5.03, 2.05, 6.52], [4.28, 1.05, 2.99], [11.27, 2.63, 1.6], [4.28, 4.42, 8.6], [5.35, 9.49, 6.58], [10.66, 8.7, 7.01], [3.8, 7.86, 1.12], [0.38, 11.71, 6.89], [6.69, 0.1, 10.76], [1.8, 4.61, 0.97], [3.3, 7.9, 9.65], [2.14, 8.13, 4.81], [6.52, 5.31, 0.15], [11.84, 3.23, 5.62], [11.25, 9.28, 11.95], [11.31, 6.65, 2.2], [8.54, 5.39, 9.18], [8.34, 8.26, 4.13], [4.17, 4.97, 4.12], [0.72, 11.63, 3.34]]}}, "density": {"method": "The volume that VASP's r²SCAN gave after the learned potential's quench.", "known_error": "Against 31 measured amorphous metals it was 3% high on average, and its root-mean-square error in a change was 9%.", "g_per_cm3": 7.59}, "resistivity": {"method": "Calculated by the Kubo–Greenwood formula, in r²SCAN without spin, by our plane-wave PAW DFT code, at 500 eV on a shifted 3×3×3 mesh. The formula's delta function is broadened to a half-width of 0.1 eV at 1/e of its height. The conductivity is averaged over the axes. The structure is VASP's relaxed one, with no thermal motion, so the temperature enters only by the Fermi function. Spin–orbit coupling, localisation beyond the cell, and a real sample's impurities, voids and surfaces are left out.", "known_error": "It narrowly missed our bar on 93 measured amorphous metals with under 40% of Mn, Fe and Co. It was about 10% low on average, and the root-mean-square error of the logarithm was 26% (32% among films), against 53% for one constant. By a split made afterwards, the 71 that are based on transition metals give 21% against 28%, with 83% of clearly different pairs in the right order, where our bar is 85%. All ten that measure over 300 µΩ cm came out at 0.4 to 0.7 of that. Only one of the 93 held nitrogen, and none was a boride or phosphide of an early transition metal.", "at_300_k_microohm_cm": 127.0, "at_other_broadenings_microohm_cm": {"0.05 eV": 124.0, "0.2 eV": 127.0, "0.4 eV": 135.0}, "notes_on_the_results": {"cautions": ["Among the checked alloys that were calculated at 100 to 200 µΩ cm, one constant did as well as this method (22%), so a small difference from another such alloy may not be real."]}}, "density_of_states": {"method": "Our sums over the same levels, in r²SCAN without spin, by our plane-wave PAW DFT code, each broadened by exp(−x²/s²) with s = 0.15 eV, and counting both spins.", "known_error": "It wasn't checked against measurements. A measured Sommerfeld coefficient is larger than the bare one, by the electrons' coupling to vibrations and spins.", "at_the_fermi_level_per_ev_and_atom": 0.57}, "run_times": ["r²SCAN ground state and Kubo–Greenwood sums in our DFT code (100 atoms): 465 s on 16 vCPUs (AMD EPYC)."]}